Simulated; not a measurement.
{"formula": "Ag2Ga2TeS3", "space_group": "C2", "property": "point defect", "of": {"defect": "interstitial H"}, "method": {"name": "r²SCAN supercell at one k-point, searched from several starting structures in PBEsol, corrected for its size, and set against HSE06's band edges", "program": "VASP 6.6.1, with our DFT code for the band edges and the permittivity, and pydefect 0.10.1 for the correction", "known_error": "Hydrogen's levels were 0.07 eV from measured ones on average in eight semiconductors; formation energies were 0.5 eV off for Schottky and Frenkel pairs, nearly all in halides, and a like calculation of neutral oxygen vacancies was 0.8 eV off."}, "notes": ["Charges from +1 to −1 were calculated, in a supercell of 48 atoms whose images lie 10.7 Å apart. There, at one mean-value k-point, away from Γ, VASP relaxed 13 defect structures with PBEsol, and then, with r²SCAN, the best at each charge that the defect held. A relaxation stops, often at its first step in the second functional, once it is predicted to gain under 4 meV more in the first or 8 meV in the second, and that gain is counted. One that runs out of steps may have up to 50 meV left. The size correction (after Kumagai and Oba) uses a static permittivity of 9.7 to 10.4 by axis.", "H₂ is taken as no richer than at 1000 K and 1 bar, and all else is at 0 K. Steam and hydrogen's other gaseous compounds are counted only as solids at 0 K, so in a crystal that hydrogen reduces easily the true formation energy is higher.", "Only its likeliest places were calculated, so a lower one may have been missed. Only the nearest neighbours are listed, so longer bonds may be left out.", "The remaining notes are on the crystal's structure and ground state.", "r²SCAN puts Cu's and Ag's filled d levels too high, so such a compound's gap is typically 0.6 to 1.1 eV too narrow, and can close."], "values": {"host_band_gap_eV": 1.92, "stable_charges": [1, -1], "transition_levels": [{"charges": "+1/-1", "above_valence_band_eV": 1.46, "below_conduction_band_eV": 0.45}], "formation_energy_with_fermi_level_at_valence_band_top_eV": {"+1": 0.37, "-1": 3.3}, "formation_energy_with_fermi_level_in_mid_gap_eV": 1.33, "growth_for_these_energies": {"favours_the_defect": "most", "chemical_potentials_from_elements_at_0_K_eV": {"H": -0.71}, "in_equilibrium_with": ["H₂ gas at 1000 K and 1 bar"]}}, "structure": {"cell": {"a": 12.124, "b": 5.797, "c": 6.044, "beta": 117.53}, "sites": [["Ag", "4c", 0.143, 0, 0.8735], ["Ga", "4c", 0.1292, 0.4557, 0.3928], ["Te", "2a", 0, 0.703, 0], ["S", "2b", 0, 0.2462, 0.5], ["S", "4c", 0.2492, 0.7123, 0.7033]], "relaxed_in": "r²SCAN", "starting_structure": "a calculated one, made by putting other elements into a structure from the Materials Project or the Crystallography Open Database and relaxing it with the learned potential PET-OMat"}, "ground_state": {"method": "r²SCAN", "program": "our DFT code", "energy_above_hull_meV_per_atom": 25, "magnetic_order": "none"}, "notes_on_the_results": {"notes": ["Aligned by the mean electrostatic potential, HSE06's valence-band top lies 0.41 eV below r²SCAN's, and its conduction-band bottom 0.19 eV above r²SCAN's, whose gap is 1.31 eV with the supercell's settings. These values leave out spin–orbit coupling, which narrows the ground state's gap by 0.02 eV. Unless it is said below, a deep level stays put while those edges move, so its depth changes by that edge's shift.", "The level (+1/−1) takes more than one electron at once (negative U), and there the charge 0 lies 0.43 eV higher by a hydrogen-like estimate.", "At a charge of +1, it has 1 S at 1.37 Å, and one Ag atom has moved 0.9 Å away from it. At a charge of −1, it has 1 Ga at 1.58 Å and 1 Ag at 2.05 Å."]}, "run_times": {"this_property": ["Our DFT code, r²SCAN single point (8 atoms, 60 k-points): 7 s on 4 vCPUs (Intel Xeon).", "Our DFT code, HSE06 single point with band energies (8 atoms, 75 k-points, bands at 3 k-points): 1.9 min on 16 vCPUs (Intel Xeon).", "Our DFT code, r²SCAN single point with band energies (8 atoms, 5×5×5 k-mesh, bands at 4 k-points): 16 s on 4 vCPUs (Intel Xeon).", "Our DFT code, r²SCAN DFPT Γ-point phonons, permittivity and Born charges with their ground state (8 atoms, 120 k-points, 8×8×8 k-mesh for the density and further k-points of its own for the field's response): 99 s on 16 vCPUs (AMD EPYC).", "pydefect, finite-size charge corrections, 19 runs: 2 to 4 s each on 4 vCPUs, summing to 54 s.", "Its runs, timed or not, include those on the perfect crystal, and any on an element, but not those behind its hull of competing phases."]}}